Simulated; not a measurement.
{"material": "amorphous Ge₁₀Te₈₃S₇", "nominal_atomic_percent": {"Ge": 10.0, "S": 7.0, "Te": 83.0}, "how_its_cells_were_made": "A learned potential (a NEP) cooled 6 melts of about 100 atoms (starting temperature 1200 K) at 0.7 K/ps, under 0.3 GPa, and another, PET-MAD, annealed them. VASP, in r²SCAN+rVV10 without spin, then relaxed each glass's atoms and volume at 0 K. The melts were cooled under a load, which was chosen to bring six trial glasses near their measured densities. So fast a quench leaves more disorder than a real glass has, and the composition may really crystallise or unmix.", "cells": 6, "density": {"method": "The volume that VASP's r²SCAN+rVV10 gave after the learned potential's quench.", "known_error": "It was about 4% under the measured density in 32 chalcogenide glasses and films.", "g_per_cm3": 5.44}, "thermal_conductivity": {"method": "Calculated by the harmonic theory of Allen and Feldman, in r²SCAN+rVV10 without spin, by our plane-wave PAW DFT code. That relaxed each cell's atoms again at its volume, to 0.003 eV/Å, and found its force constants by perturbation theory, at 300 eV and Γ. They were interpolated to 4×4×4 wavevectors, with the long-ranged forces of the Born charges. Those forces are left out in cells 1, 3, 4 and 6, where the filled and empty levels at that k-point, which may be a defect's, lie within 0.5 eV, and the levels there are smeared by 0.05 eV. A mode's diffusivity sums its couplings to the others by the heat flux, and we gave that sum's delta function a Gaussian's standard deviation of 0.26 to 0.27 meV, which is four spacings of the lower half of the modes. The modes have Bose–Einstein statistics, and the structure is frozen at every temperature. Anharmonicity, the long free paths of sound waves, any electrons' heat and a film's interfaces are left out.", "known_error": "It usually reads low, and it failed its check on changes. For about 35 chalcogenide glasses and films at room temperature, it gave a median of about 0.75 of the measured value, and 0.6 to 1.15 for eight in ten. Most bulk selenides read about 0.7, as did Ge₂Sb₂Te₅, the best-measured film, while one laboratory's films and two Te-rich glasses mostly read high. It followed the changes among bulk Ge–Ga–Se glasses, but among like tellurides it did worse than assuming none. Other temperatures are unchecked, and many such glasses soften or crystallise below 600 K.", "numerical_tests": "In tests on about ten chalcogenide cells, another k-point moved the value at 300 K by up to 4%, and the recommended 500 eV by about 1% at most. Leaving out the Born charges' forces lowered it by 2 to 6%. VASP's force constants, with our own sum, gave 7% more in one cell. Twice the atoms moved GeSe₂'s by −1 ± 3%.", "cautions": ["Some of these results are doubtful; see the notes after them."], "at_300_k_w_per_m_k": 0.131, "its_standard_error_over_the_cells": 0.003, "by_cell_at_300_k_w_per_m_k": {"1": 0.13, "2": 0.133, "3": 0.122, "4": 0.138, "5": 0.139, "6": 0.125}, "thermal_diffusivity_at_300_k_mm2_per_s": 0.115, "by_temperature_w_per_m_k": {"100 K": 0.124, "150 K": 0.128, "200 K": 0.13, "250 K": 0.131, "300 K": 0.131, "400 K": 0.132, "500 K": 0.132, "600 K": 0.132}, "notes_on_the_results": {"cautions": ["In cells 1, 2 and 4, some interpolated modes away from Γ are imaginary, and are left out.", "Cell 6: It had an imaginary mode of 8.8 cm⁻¹ at Γ, and was pushed along that and relaxed again."]}}, "minimum_thermal_conductivity": {"method": "Cahill and Pohl's formula, for comparison, with the speeds of sound from Voigt's averages of VASP's r²SCAN+rVV10 elastic constants. For those a learned potential proposed how the ions follow a strain.", "known_error": "It reads high. For about 35 chalcogenides, the value at 300 K was a median 1.3 times the measured one, and 1.1 to 2.1 for eight in ten. Such cells' Young's moduli average about 14% under the measured ones, so the speeds are probably a little low.", "longitudinal_and_transverse_speeds_km_per_s": [2.19, 1.16], "at_300_k_w_per_m_k": 0.23, "at_high_temperature_w_per_m_k": 0.23}, "thermodynamics": {"method": "Our harmonic sums over the same r²SCAN+rVV10 modes of our DFT code, at constant volume.", "known_error": "They weren't checked against measurements. They leave out anharmonicity, expansion, the glass transition and the configurational entropy.", "heat_capacity_j_per_g_k": {"100 K": 0.175, "150 K": 0.194, "200 K": 0.202, "250 K": 0.207, "300 K": 0.209, "400 K": 0.212, "500 K": 0.213, "600 K": 0.214}, "vibrational_entropy_at_300_k_j_per_k_and_mole_of_atoms": 49.0, "zero_point_energy_mev_per_atom": 19.5}, "vibrations": {"method": "Our sums over the same harmonic r²SCAN+rVV10 modes and Allen–Feldman diffusivities of our DFT code, with the cells pooled. A participation ratio is 1 where all atoms share a mode's energy equally.", "known_error": "They weren't checked against measurements. In four cells of various glasses, VASP's wavenumbers agreed within about 5 cm⁻¹ (root mean square). So small a cell describes the lowest band poorly, and overstates a localised mode's participation ratio.", "columns": ["per cent of the modes", "their mean diffusivity in mm²/s", "per cent of the conductivity at 300 K", "their mean participation ratio at Γ", "per cent of the infrared intensity at Γ, by the Born charges of cells 2 and 5"], "by_wavenumber_per_cm": {"0 to 20": [4.1, 0.425, 15.6, 0.39, 2.6], "20 to 40": [13.2, 0.245, 29.0, 0.45, 5.4], "40 to 60": [16.0, 0.172, 24.6, 0.45, 9.0], "60 to 80": [15.7, 0.12, 16.7, 0.41, 10.4], "80 to 100": [9.7, 0.071, 6.0, 0.28, 11.5], "100 to 120": [6.5, 0.042, 2.4, 0.16, 12.4], "120 to 140": [7.7, 0.036, 2.4, 0.17, 10.1], "140 to 160": [9.2, 0.029, 2.3, 0.16, 6.5], "160 to 180": [6.7, 0.014, 0.8, 0.1, 2.5], "180 to 200": [2.0, 0.003, 0.1, 0.06, 1.2], "200 to 220": [2.1, 0.003, 0.0, 0.04, 3.5], "220 to 240": [1.8, 0.002, 0.0, 0.03, 2.1], "240 to 260": [0.6, 0.001, 0.0, 0.03, 1.8], "280 to 300": [0.2, 0.0, 0.0, 0.02, 0.0], "300 to 320": [0.7, 0.001, 0.0, 0.03, 4.8], "320 to 340": [0.9, 0.001, 0.0, 0.03, 4.1], "340 to 360": [1.2, 0.001, 0.0, 0.03, 2.5], "360 to 380": [0.9, 0.002, 0.0, 0.04, 5.4], "380 to 400": [0.8, 0.001, 0.0, 0.03, 3.8], "400 to 420": [0.1, 0.0, 0.0, 0.02, 0.2]}}, "run_times": ["r²SCAN+rVV10 relaxation, perturbation theory and Allen–Feldman sums in our DFT code, 4 runs (100 atoms): 2,849 to 6,152 s each on 16 vCPUs (AMD EPYC).", "r²SCAN+rVV10 relaxation, perturbation theory with a field and Allen–Feldman sums in our DFT code, 2 runs (100 atoms): 3,399 to 3,414 s each on 16 vCPUs (AMD EPYC)."]}